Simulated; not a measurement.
{"formula": "CuSbS2", "space_group": "Pnma", "property": "the optical frequencies, with the atoms that move in each", "method": {"name": "lattice dynamics at Γ, starting from the crystal as relaxed in rev-vdW-DF2", "program": "VASP 6.6.1", "run_in": "rev-vdW-DF2", "as_run": ["VASP calculated the vibrations at Γ from displacements in rev-vdW-DF2, for the relaxed crystal."], "in_general": "The harmonic frequencies at the zone centre of the primitive cell are calculated in the ground state's own method and magnetic order, for a metal or an insulator. They leave out the longitudinal shift, anharmonicity and the rest of the zone, so they can't show that a crystal is stable. Against 15 or more crystals' measurements, r²SCAN's and HSE06's highest frequency was typically 2 or 3% off, more if soft. Our DFT code gives the force constants, or VASP the forces on displaced atoms, from which our own scripts take them. The scripts impose the crystal's symmetry and the acoustic sum rule, and find the modes."}, "notes": ["VASP calculated the vibrations at Γ from displacements in rev-vdW-DF2, for the relaxed crystal."], "values": {"lowest_optical_vibration_at_Γ_in_cm⁻¹": 29, "highest_vibration_at_Γ_without_the_longitudinal_shift_in_cm⁻¹": 329}, "structure": {"cell": {"a": 6.09, "b": 3.807, "c": 14.401}, "sites": [["Cu", "4c", 0.2481, 0.25, 0.1727], ["Sb", "4c", 0.2736, 0.25, 0.9388], ["S", "4c", 0.1237, 0.25, 0.3228], ["S", "4c", 0.3749, 0.25, 0.597]], "relaxed_in": "rev-vdW-DF2", "starting_structure": "a measured one from the Crystallography Open Database"}, "notes_on_the_results": {"notes": ["Optical vibrations at Γ in cm⁻¹, each with the element that has the largest share of its kinetic energy: 29 (78% Sb), 37 (84% Sb), 42 (88% Sb), 42 (47% Cu), 43 (63% Sb), 58 (47% Cu), 61 (67% Sb), 61 (79% Cu), 62 (72% Cu), 67 (79% Cu), 67 (52% Sb), 75 (43% Cu), 85 (55% Cu), 103 (58% Sb), 104 (70% Sb), 125 (61% Cu), 126 (67% Cu), 129 (73% Cu), 140 (76% Cu), 144 (38% Cu), 146 (59% Cu), 165 (60% S), 169 (95% S), 171 (74% S), 181 (80% S), 191 (74% S), 199 (88% S), 201 (87% S), 221 (90% S), 233 (81% S), 243 (76% S), 244 (88% S), 248 (79% S), 250 (83% S), 252 (83% S), 268 (85% S), 274 (84% S), 298 (87% S), 303 (87% S), 304 (88% S), 309 (90% S), 309 (88% S), 315 (93% S), 322 (91% S), 329 (87% S). In a polar crystal these are the transverse frequencies.", "Each element's frequency in cm⁻¹, if one of its atoms moved in every primitive cell, all in step, with the other atoms held, as a root mean square over sites and directions: Cu 130, Sb 121 and S 238. That leaves out the forces between an atom and its own copies, the nearest 3.8 Å away, so an atom that moved alone could be far faster. The root mean square of all the frequencies at Γ, with the three acoustic ones as zero, is 190 cm⁻¹."]}, "run_times": {"this_calculation": ["VASP, rev-vdW-DF2 forces in one displaced cell for Γ phonons, 32 runs (16 atoms): from 4.1 min (80 k-points) to 19 min (264 k-points) on 16 vCPUs, summing to 4.6 h."]}}